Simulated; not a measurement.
{"material": "amorphous SiO₂/largely crystalline HfO₂ with an oxide layer of 75% Ca and 25% Li", "family": "dipole layers between amorphous silica and largely crystalline hafnia", "design": {"dopant": "Ca", "codopant": "Li", "share": 25}, "added_cations_1e14_per_cm2": {"Ca": 5.44, "Li": 1.81}, "method": "Learned potentials made this structure. NEP89 quenched the two films, and PET-MAD relaxed them, and then, with every mass set to 25 u, melted the middle of the stack at 5000 K, held it at 3200 K for 4.5 ps, cooled it to 1400 K in 9 ps and then to 100 K, and relaxed it. r²SCAN at 500 eV (PAW, Γ point, dipole correction) then relaxed it for up to 12 steps, towards 0.12 eV/Å. Atoms tagged 0 stayed where the potentials put them, and those tagged 2 moved as one body. The undoped stacks' and crystalline oxides' values were calculated beforehand in the DFT code, with the same PAW files. A threshold shift is the vacuum step of a blank, which is the same stack with a layer of HfO₂, less this stack's.", "check_against_measurements": "This method missed its check: for six elements, differences between mean shifts were 0.32 V off, where 0.25 was allowed and predicting no change gives 0.44. That supports a large change's direction, and not its size. The other quantities are unchecked. No measured shift was compared for Ca. No measured shift was compared for Li.", "limits": "There is no silicon channel, gate metal or fixed charge, and the layer was put at the interface by hand. The potentials have no explicit long-range electrostatics. PET-MAD's energies favour large dipoles more than r²SCAN's do, so it probably exaggerates differences between layers. The slab's free faces can set its gap. The melt's height is fixed by an assumed volume for each oxide, which the added thickness mostly repeats.", "note": "This is one small glass. Its step scatters from glass to glass by 0.6 to 1.2 V, depending on the layer, so only the mean of many is a prediction. A state's shares are as the DFT code divides it among the atoms, and another division would give other shares.", "zero_of_the_shifts": "The blank only adds HfO₂ to HfO₂, which should shift nothing, yet its vacuum step lies 0.26 ± 0.05 V from that of the stack with no layer, for an unknown cause. So the zero of these shifts is unsure by about that much, and those from the blank were mostly more negative than the measured ones.", "threshold_shift_of_all_cells_V": {"mean": -0.834, "standard_error": 0.082, "cells": 124, "mean_from_the_stack_with_no_layer": -0.563}, "r2SCAN": {"vacuum_step_hafnia_less_silica_eV": -0.143, "slab_gap_eV": 3.985, "highest_filled_state_shares": {"O": 0.95, "Si": 0.0, "Hf": 0.05, "Li": 0.0, "Ca": 0.0}, "lowest_empty_state_shares": {"O": 0.6, "Si": 0.11, "Hf": 0.11, "Li": 0.03, "Ca": 0.15}, "threshold_shift_V": -1.134, "largest_force_left_eV_per_angstrom": 0.109, "dopants": {"Ca": {"effective_coordination_number": 4.55, "oxygen_bond_angstrom": 2.334, "share_of_its_oxygens_on_Si": 0.74, "share_of_its_oxygens_on_Hf": 0.43}, "Li": {"effective_coordination_number": 2.71, "oxygen_bond_angstrom": 2.042, "share_of_its_oxygens_on_Si": 0.33, "share_of_its_oxygens_on_Hf": 1.0}}, "Si_O_Si_bridges": 40, "oxygens_on_one_Si": 16, "O_O_bonds": 0}, "structure_from_the_learned_potentials": {"cell_angstrom": [10.5, 10.5, 28.0], "elements": "O O O O O O Si O Si Si Si O O O O O Si Si Si O O O O O O Si Si Si O O O Si O O O O Si O O O O Si O O O O Si Si O O Si Si O O Si O O O O O Si Si Si Si O O O Si O O O Si O O Hf O O Hf Hf Hf O O O Hf O O O O Hf O O O Hf O O Hf O O O O Hf O Hf O O Hf O O O O O O Hf Hf Hf O Hf Hf O O O Hf Hf O Hf O O O Hf O Hf O O O O O O O O Hf Hf O O Hf O Li Ca Ca O O O O O Ca Ca Li Ca O Ca", "tags": "010001100100101110101101100111011110100001101111011100001100000110101010222211121121122122122121222111221222211122111111122211121211212121222211111111111111111", "positions_angstrom": [[2.609, 7.785, 8.1], [6.064, 6.388, 11.119], [5.663, 5.964, 8.317], [4.306, 8.141, 6.152], [8.296, 1.01, 5.989], [2.864, 1.262, 15.625], [0.544, 10.215, 12.159], [8.242, 5.737, 7.312], [5.286, 4.387, 8.251], [8.855, 4.093, 11.36], [10.488, 8.053, 6.266], [6.395, 3.799, 7.242], [9.833, 3.534, 12.43], [2.153, 3.563, 5.532], [5.319, 3.583, 9.668], [1.492, 9.925, 8.92], [2.448, 4.55, 11.154], [8.825, 5.439, 5.826], [1.27, 8.26, 8.874], [3.838, 4.085, 7.589], [4.496, 1.08, 9.875], [3.628, 5.607, 10.702], [0.274, 1.742, 5.822], [6.597, 3.392, 14.305], [6.027, 7.523, 14.272], [6.728, 1.001, 6.319], [0.624, 3.317, 6.066], [7.498, 7.949, 13.867], [7.844, 7.141, 9.504], [2.102, 10.485, 11.9], [6.477, 1.127, 7.947], [5.75, 0.267, 9.11], [1.999, 5.033, 12.614], [6.663, 10.212, 10.266], [5.251, 2.395, 12.117], [6.797, 8.0, 7.336], [0.359, 3.529, 9.226], [1.538, 8.068, 5.748], [9.853, 0.628, 8.017], [2.889, 5.972, 6.077], [6.051, 10.086, 5.895], [4.65, 6.148, 11.841], [0.9, 2.028, 9.545], [4.785, 4.361, 5.172], [3.058, 3.053, 10.997], [1.221, 4.638, 10.071], [4.535, 2.526, 10.636], [0.341, 0.537, 9.295], [9.567, 6.902, 5.528], [9.321, 3.721, 9.805], [1.907, 10.457, 15.758], [7.596, 6.814, 11.053], [9.976, 4.324, 5.496], [4.895, 9.647, 8.217], [7.15, 6.618, 8.13], [6.222, 2.207, 5.335], [3.443, 7.053, 15.466], [1.397, 7.779, 10.365], [7.487, 4.775, 5.063], [0.604, 3.731, 7.621], [3.409, 4.463, 6.055], [5.507, 8.925, 6.898], [6.265, 3.812, 5.621], [6.082, 3.649, 12.813], [7.752, 7.971, 12.193], [0.049, 7.833, 7.918], [10.158, 10.493, 10.675], [2.859, 7.511, 6.517], [8.799, 5.775, 11.429], [9.984, 9.557, 5.917], [7.289, 3.781, 11.722], [9.77, 0.587, 6.41], [8.866, 3.603, 20.923], [1.873, 8.854, 20.93], [7.116, 10.268, 21.408], [3.616, 1.208, 22.937], [8.228, 9.709, 16.917], [4.204, 8.452, 14.244], [3.872, 0.871, 17.438], [5.368, 2.355, 22.511], [10.486, 2.651, 18.075], [10.197, 0.641, 13.188], [3.621, 8.899, 22.888], [9.718, 6.112, 16.065], [7.091, 4.776, 19.317], [1.869, 6.132, 21.12], [7.119, 6.459, 22.932], [9.387, 7.032, 17.856], [7.118, 5.018, 21.407], [1.868, 3.604, 20.926], [7.841, 2.301, 18.238], [5.371, 3.601, 20.924], [3.617, 10.267, 21.412], [1.998, 5.436, 17.277], [8.868, 8.852, 20.926], [6.892, 3.256, 16.322], [0.119, 6.458, 22.934], [5.366, 0.88, 21.122], [7.118, 1.209, 22.933], [4.036, 7.574, 12.398], [9.433, 1.005, 17.549], [8.18, 1.584, 15.726], [8.867, 2.356, 22.508], [3.619, 3.65, 22.882], [3.684, 4.885, 19.322], [1.87, 7.603, 22.512], [1.868, 0.882, 21.122], [0.117, 1.21, 22.935], [3.62, 6.457, 22.933], [2.471, 9.652, 17.077], [0.054, 8.729, 12.62], [2.976, 2.422, 18.165], [0.118, 10.269, 21.411], [3.618, 5.018, 21.406], [8.943, 3.972, 18.742], [4.066, 7.365, 18.298], [6.697, 0.037, 15.732], [5.416, 5.722, 18.562], [6.708, 7.4, 18.629], [0.212, 4.687, 15.128], [7.046, 9.98, 19.322], [5.369, 7.604, 22.508], [1.868, 2.355, 22.51], [0.117, 8.9, 22.886], [2.386, 7.407, 17.061], [0.7, 7.508, 15.914], [5.567, 4.624, 16.96], [8.868, 0.879, 21.12], [1.927, 3.982, 18.726], [5.366, 8.852, 20.923], [5.354, 8.925, 18.812], [8.476, 4.522, 16.796], [5.369, 6.13, 21.118], [9.966, 10.156, 18.906], [7.115, 8.901, 22.883], [5.618, 1.667, 16.639], [7.118, 3.652, 22.884], [0.358, 0.429, 16.004], [0.115, 3.651, 22.881], [0.118, 5.019, 21.408], [8.869, 7.604, 22.511], [8.869, 6.131, 21.12], [0.146, 4.885, 19.333], [8.564, 8.615, 18.703], [5.014, 4.926, 12.884], [6.203, 2.472, 19.538], [8.143, 10.314, 11.875], [0.424, 6.652, 12.016], [5.144, 10.206, 14.299], [2.32, 9.513, 14.494], [5.322, 9.657, 16.926], [3.976, 10.399, 19.215], [8.671, 7.096, 14.596], [3.291, 9.279, 10.58], [2.361, 4.998, 14.903], [3.541, 0.768, 13.822], [10.008, 9.198, 14.771], [7.774, 9.539, 14.156], [9.98, 2.567, 14.369]]}, "structure_after_r2SCAN": {"cell_angstrom": [10.5, 10.5, 28.0], "elements": "O O O O O O Si O Si Si Si O O O O O Si Si Si O O O O O O Si Si Si O O O Si O O O O Si O O O O Si O O O O Si Si O O Si Si O O Si O O O O O Si Si Si Si O O O Si O O O Si O O Hf O O Hf Hf Hf O O O Hf O O O O Hf O O O Hf O O Hf O O O O Hf O Hf O O Hf O O O O O O Hf Hf Hf O Hf Hf O O O Hf Hf O Hf O O O Hf O Hf O O O O O O O O Hf Hf O O Hf O Li Ca Ca O O O O O Ca Ca Li Ca O Ca", "tags": "010001100100101110101101100111011110100001101111011100001100000110101010222211121121122122122121222111221222211122111111122211121211212121222211111111111111111", "positions_angstrom": [[2.609, 7.785, 8.1], [6.204, 6.324, 11.065], [5.663, 5.964, 8.317], [4.306, 8.141, 6.152], [8.296, 1.01, 5.989], [3.152, 1.277, 15.4], [0.622, 10.251, 12.078], [8.242, 5.737, 7.312], [5.286, 4.387, 8.251], [8.954, 4.085, 11.322], [10.488, 8.053, 6.266], [6.395, 3.799, 7.242], [9.965, 3.629, 12.408], [2.153, 3.563, 5.532], [5.365, 3.571, 9.65], [1.499, 9.892, 8.884], [2.543, 4.606, 11.081], [8.825, 5.439, 5.826], [1.267, 8.234, 8.886], [3.838, 4.085, 7.589], [4.514, 1.082, 9.849], [3.75, 5.624, 10.599], [0.274, 1.742, 5.822], [6.717, 3.322, 14.194], [6.278, 7.481, 14.185], [6.728, 1.001, 6.319], [0.624, 3.317, 6.066], [7.736, 7.918, 13.743], [7.913, 7.169, 9.44], [2.153, 10.531, 11.712], [6.477, 1.127, 7.947], [5.761, 0.259, 9.108], [2.157, 5.133, 12.535], [6.663, 10.176, 10.253], [5.33, 2.359, 12.062], [6.797, 8.0, 7.336], [0.432, 3.501, 9.22], [1.538, 8.068, 5.748], [9.853, 0.628, 8.017], [2.889, 5.972, 6.077], [6.051, 10.086, 5.895], [4.772, 6.129, 11.761], [0.988, 1.999, 9.499], [4.785, 4.361, 5.172], [3.124, 3.088, 10.995], [1.309, 4.625, 10.014], [4.572, 2.519, 10.609], [0.381, 0.525, 9.264], [9.567, 6.902, 5.528], [9.397, 3.658, 9.785], [2.189, 10.476, 15.524], [7.713, 6.811, 10.98], [9.976, 4.324, 5.496], [4.895, 9.647, 8.217], [7.15, 6.618, 8.13], [6.222, 2.207, 5.335], [3.679, 7.078, 15.337], [1.401, 7.728, 10.365], [7.487, 4.775, 5.063], [0.604, 3.731, 7.621], [3.409, 4.463, 6.055], [5.507, 8.925, 6.898], [6.265, 3.812, 5.621], [6.183, 3.612, 12.727], [7.907, 7.988, 12.073], [0.049, 7.833, 7.918], [10.168, 10.49, 10.623], [2.859, 7.511, 6.517], [8.894, 5.757, 11.339], [9.984, 9.557, 5.917], [7.394, 3.731, 11.646], [9.77, 0.587, 6.41], [9.135, 3.555, 20.678], [2.142, 8.806, 20.684], [7.385, 10.219, 21.163], [3.885, 1.16, 22.692], [8.527, 9.673, 16.698], [4.488, 8.477, 14.155], [4.114, 0.865, 17.246], [5.637, 2.307, 22.266], [10.749, 2.639, 17.84], [10.301, 0.703, 13.091], [3.89, 8.851, 22.643], [10.013, 6.101, 15.888], [7.36, 4.756, 19.067], [2.138, 6.084, 20.875], [7.388, 6.41, 22.687], [9.66, 6.979, 17.683], [7.386, 4.969, 21.162], [2.137, 3.556, 20.68], [8.113, 2.28, 18.045], [5.64, 3.553, 20.679], [3.886, 10.219, 21.166], [2.243, 5.458, 17.09], [9.136, 8.804, 20.681], [7.136, 3.235, 16.185], [0.388, 6.41, 22.689], [5.635, 0.832, 20.877], [7.387, 1.161, 22.688], [4.225, 7.571, 12.322], [9.703, 0.984, 17.363], [8.431, 1.572, 15.546], [9.136, 2.307, 22.263], [3.888, 3.602, 22.637], [3.951, 4.846, 19.082], [2.139, 7.555, 22.267], [2.137, 0.834, 20.876], [0.386, 1.162, 22.69], [3.889, 6.408, 22.688], [2.731, 9.662, 16.848], [0.195, 8.773, 12.59], [3.19, 2.398, 17.932], [0.387, 10.221, 21.166], [3.887, 4.969, 21.161], [9.213, 3.957, 18.523], [4.319, 7.346, 18.118], [6.957, 0.03, 15.572], [5.677, 5.708, 18.358], [6.981, 7.381, 18.395], [0.551, 4.719, 14.974], [7.311, 9.957, 19.067], [5.638, 7.556, 22.263], [2.137, 2.307, 22.265], [0.386, 8.852, 22.641], [2.613, 7.432, 16.92], [0.937, 7.554, 15.744], [5.801, 4.615, 16.754], [9.137, 0.831, 20.875], [2.184, 3.972, 18.51], [5.635, 8.804, 20.678], [5.619, 8.894, 18.574], [8.752, 4.485, 16.552], [5.638, 6.081, 20.873], [10.254, 10.116, 18.687], [7.384, 8.852, 22.638], [5.89, 1.632, 16.537], [7.387, 3.603, 22.639], [0.65, 0.461, 15.815], [0.384, 3.603, 22.636], [0.387, 4.971, 21.162], [9.138, 7.556, 22.266], [9.138, 6.083, 20.875], [0.408, 4.867, 19.095], [8.831, 8.573, 18.497], [5.108, 4.888, 12.802], [6.485, 2.393, 19.314], [8.186, 10.386, 11.835], [0.461, 6.647, 12.154], [5.448, 10.228, 14.077], [2.626, 9.54, 14.265], [5.548, 9.579, 16.652], [4.237, 10.363, 18.981], [8.946, 7.05, 14.392], [3.341, 9.198, 10.538], [2.723, 4.99, 14.779], [3.863, 0.795, 13.639], [10.173, 9.234, 14.729], [8.002, 9.501, 14.032], [10.26, 2.604, 14.305]]}, "run_times": ["melt and quench of 2 cells with the learned potential PET-MAD, 64 runs (159 atoms): 1,928 to 5,851 s each on 4 vCPUs (AMD EPYC, Intel Xeon).", "r²SCAN relaxation, 124 runs (159 atoms): 124 to 1,254 s each on 16 vCPUs (AMD EPYC, Intel Xeon).", "HSE06 single point, 4 runs (159 atoms): 362 to 1,818 s each on 16 vCPUs (AMD EPYC, Intel Xeon)."]}